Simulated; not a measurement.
{"formula": "La4SnTe2S", "space_group": "Imma", "property": "optical response and colour of a metal", "method": {"name": "r²SCAN+rVV10", "program": "dft", "known_error": "In our tests on 21 metals, its reflectance near 633 nm missed the measured one by 4 percentage points in the median, but by 19 to 28 in copper, TiN and AuAl₂, and in an earlier test by 38 in VN."}, "notes": ["The spectrum is that of independent particles, without local fields or spin–orbit coupling. The free electrons' damping isn't calculated, but taken as 0.1 eV. The transitions between bands are smeared by 0.1 eV, and their lifetimes, which would smooth peaks and dips, are left out.", "A reflectance is a flat surface's at normal incidence, and the colour is that of its mirror reflection in daylight. They and ε are means over polarisations. The film is free-standing and has that mean ε, and the sunlight is AM1.5G. The sphere is far smaller than the wavelength, and a value for a range is a mean over photon energy.", "r²SCAN+rVV10 misplaces the f levels of La, so the transitions from or to them are unreliable.", "The lowest plasmon is taken as the first energy at which ε₁ rises through zero with an ε₂ under 2, or under 5 if that zero is sharp. The strongest peak of energy loss can lie far higher. Over 8 eV ε₁ often grazes zero, so the plasmon can be many eV wide, and another zero could have counted. Its energy hasn't been tested against measurement."], "values": {"unscreened_plasma_energy_of_free_electrons_eV": 2.9, "least_unscreened_plasma_energy_over_polarisations_eV": 2.73, "polarisation_of_plasmon_and_onset": "none, as they are those of the mean ε", "lowest_plasmon_eV": 13.26, "interband_onset_eV": null, "reflectance_percent": {"450 nm": 28, "550 nm": 32, "633 nm": 32, "650 nm": 32}, "permittivity_at_633_nm": {"ε1": 4.2, "ε2": 7.8}, "interband_ε2": {"0.5 eV": 21, "0.75 eV": 8.9, "1 eV": 6.1, "1.25 eV": 5.7, "1.5 eV": 6.9, "2 eV": 7.5, "3 eV": 6.2, "5 eV": 8.9}, "colour_CIELAB": {"L*": 63, "a*": -3, "b*": 4, "C*": 5}, "sunlight_absorbed_by_an_opaque_piece_percent": 63, "daylight_through_a_10_nm_film_percent": 48, "width_of_hyperbolic_range_eV": 0.0, "absorption_of_a_small_sphere_in_water_um2_per_um3": {"400 to 700 nm": 18, "700 to 1350 nm": 12}, "mean_interband_ε2_from_800_to_2500_nm": 8.4}, "structure": {"cell": {"a": 8.943, "b": 9.051, "c": 12.716}, "sites": [["La", "8h", 0, 0.0202, 0.7536], ["La", "8i", 0.2443, 0.25, 0.9905], ["Sn", "4a", 0, 0, 0], ["Te", "4b", 0, 0, 0.5], ["Te", "4c", 0.25, 0.25, 0.25], ["S", "4d", 0.25, 0.25, 0.75]], "relaxed_in": "r²SCAN+rVV10", "starting_structure": "a calculated one from the Alexandria database"}, "ground_state": {"method": "r²SCAN+rVV10", "program": "dft", "energy_above_hull_meV_per_atom": 49, "magnetic_order": "none"}, "notes_on_the_results": {"notes": ["The free electrons' plasma energy is 2.90 eV (3.0 along a, 2.7 along b and 3.0 along c). The mean ε₁ first rises through zero at 1.14 eV, but with an ε₂ of 6.1 that is too damped to count as a plasmon. The lowest zero that is sharp, or has little loss, is the plasmon at 13.26 eV.", "Up to 8 eV, the mean ε₂ of the transitions between bands has local peaks of 8.2 at 1.8 eV and 9.2 at 4.8 eV. It is already over 1 at 0.3 eV, the lowest energy that is looked at, so no onset is given. A clear window, in which it stays under 1 just above the plasmon, is looked for only where the plasmon lies under 5 eV.", "At 633 nm, depending on the polarisation, it reflects 35% along a, 29% along b and 30% along c, a contrast of 6 points.", "Between 0.5 and 5 eV, a small sphere of it in water absorbs with its most prominent peak at 1.04 eV, where its cross-section for each volume is 17 μm² per μm³ and ε is −1.7 + 4.9i for the polarisation that absorbs most. By 5 eV that cross-section has risen further, to 47. The sphere's plasmon needs ε₁ near −3.5 and a small ε₂.", "From 6.18 eV to 6.71 eV, ε₁ is negative for one polarisation and positive for another, and that is the widest of several such stretches. But to count as hyperbolic it has to be larger in size than ε₂ in both, and no such range is 0.05 eV wide. Within that stretch it comes nearest at 6.56 eV, where ε is 0.25 + 6.2i along a, −0.23 + 6.6i along b and −0.26 + 6.3i along c."]}, "run_times": {"this_property": ["r²SCAN+rVV10 single point with independent-particle optics (16 atoms, 5×5×5 k-mesh, 331 bands, k·p interpolation between the k-points): 2.2 min on 16 vCPUs (Intel Xeon)."]}}